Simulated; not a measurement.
{"formula": "PdAg8Au3", "space_group": "P2/m", "property": "orbital make-up of the electronic states", "method": {"name": "r²SCAN, with Löwdin's projections of the states", "program": "our DFT code", "known_error": "In our tests on 61 crystals, our DFT code and VASP agreed within 0.05 eV on a centre and 1 point on a share nine times in ten, but another choice of orbitals often changes a share by 10 to 60% of itself, and typically moves a centre by 0.1 eV, or by 0.3 for an early metal's d and 0.7 for a metal's p."}, "notes": ["Our DFT code projects the states on free atoms' orbitals, made orthogonal by Löwdin's method, and our own script averages over energy, so counts and shares are approximate.", "A shell's centre is the mean energy of the middle 80% of its filled states, over all its element's atoms, and its marks are the means around their 10% and 90% points. Its count includes its share of the bonds, so a formally empty shell has one too.", "Energies are from the Fermi level, and states are counted down to −12 eV. A shell may have gaps between its marks, so its centre is a mean and needn't be a level. Weight in a distant band can pull a mark far out, and the centre too.", "Densities of states are of both spins, and are converged to about 5%, except beside narrow peaks and in dips. Those at the Fermi level are averaged over about 0.1 eV, so beside a steep edge they take in its tail.", "These states are calculated without spin–orbit coupling, which would split Au 5d."], "caution": "Some of these results are doubtful; see the notes after them.", "values": {"filled_shells": {"Pd 4d": {"electrons_per_atom": 9.6, "centre_eV": -2.16, "lower_mark_eV": -4.7, "upper_mark_eV": -1.3}, "Ag 4d": {"electrons_per_atom": 9.9, "centre_eV": -4.65, "lower_mark_eV": -6.1, "upper_mark_eV": -3.1}, "Au 5d": {"electrons_per_atom": 9.8, "centre_eV": -4.34, "lower_mark_eV": -6.2, "upper_mark_eV": -2.7}}, "states_at_the_fermi_level_per_eV_per_atom": 0.25, "mean_states_per_eV_per_atom_in_ranges_from_the_fermi_level": {"−1.5 to 0 eV": 0.3, "−0.3 to 0 eV": 0.26, "0 to 0.3 eV": 0.25, "0 to 1.5 eV": 0.25}, "shares_at_the_fermi_level_percent": {"Ag 4d": 11, "Pd 4d": 8, "Au 5d": 6, "the rest": 75}, "states_at_the_fermi_level_per_eV_per_atom_of_its_element": {"Pd 4d": 0.24, "Ag 4d": 0.04, "Au 5d": 0.064}}, "structure": {"cell": {"a": 5.021, "b": 5.771, "c": 7.075, "beta": 90.63}, "sites": [["Pd", "1a", 0, 0, 0], ["Ag", "2j", 0.5, 0.2473, 0], ["Ag", "2m", 0.3315, 0, 0.332], ["Ag", "4o", 0.1657, 0.2474, 0.6692], ["Au", "1b", 0, 0.5, 0], ["Au", "2n", 0.3332, 0.5, 0.3352]], "relaxed_in": "r²SCAN", "starting_structure": "a calculated one from the Alexandria database"}, "ground_state": {"method": "r²SCAN", "program": "our DFT code", "energy_above_hull_meV_per_atom": 7, "magnetic_order": "none"}, "notes_on_the_results": {"notes": ["Within 1.5 eV of the Fermi level the density of states, per eV and atom and averaged over about 0.1 eV, is highest (0.64) at the lower end of that range. Within 1.5 eV of the Fermi level it is lowest (0.23) at +1.00 eV.", "The rest of the states lies in shells that aren't named, such as most elements' outer s, or in no orbital, as between the atoms. At the Fermi level it is so large that the named shells are a poor description. Most metals' empty p shells aren't projected on, so their neighbours' counts and shares take in part of that weight."]}, "run_times": {"this_property": ["Our DFT code, r²SCAN single point with density of states (12 atoms, 210 k-points, 1,560-point k-mesh for the density of states): 51 s on 16 vCPUs (AMD EPYC)."]}}